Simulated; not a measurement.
{"formula": "K2LiMnO4", "space_group": "C2/m", "property": "lattice thermal conductivity", "of": {"temperature_K": 600}, "method": {"name": "the phonons' Boltzmann equation with three-phonon, four-phonon and isotope scattering but none by spins, and wave-like tunnelling between branches, on forces from r²SCAN+U", "program": "The DFT code, phono3py 4.13 and FourPhonon 1.3, with our own scripts for the force constants", "known_error": "In our tests near 300 K, some in PBEsol, crystals that were too anharmonic for this method or had imaginary modes came out at 0.3 to 4 times the measured value."}, "notes": ["The crystal is taken as perfectly ordered, and any mixing of its elements on one kind of site, as in a solid solution, would usually lower the conductivity, and greatly if their masses differ widely.", "The forces are those of the ferromagnetic state that was calculated, at 0 K. Heat that the spins carry is left out, and so is their scattering of phonons. That scattering would lower the lattice's part, above all where the spins are disordered. In our test at 300 K, MnF₂, MnO and MnTe, and NiO and Fe₂O₃ with a U, came out at 0.7 to 1.4 times their measured conductivities, but Cr₂O₃ at 3.4 times.", "An element's sites are numbered in the order in which the structure lists them.", "Wavevectors q are in the reciprocal axes of the conventional cell.", "The remaining notes are on the crystal's structure and ground state.", "In our tests on oxides, the gap in r²SCAN with a U missed measured ones by 0.5 eV on average, and was about as often too wide as too narrow.", "r²SCAN+U can choose the wrong magnetic order, or give one to a crystal that really has none."], "caution": "Some of these results are doubtful; see the notes after them.", "structure": {"cell": {"a": 8.256, "b": 7.654, "c": 7.449, "beta": 90.48}, "sites": [["K", "4g", 0, 0.217, 0], ["K", "4i", 0.2997, 0, 0.3251], ["Li", "4h", 0, 0.1801, 0.5], ["Mn", "4i", 0.2855, 0, 0.7455], ["O", "4i", 0.0954, 0, 0.6564], ["O", "4i", 0.2768, 0, 0.9716], ["O", "8j", 0.115, 0.3208, 0.3276]], "relaxed_in": "r²SCAN+U (U = 1.7 eV on Mn)", "starting_structure": "a calculated one from the Open Quantum Materials Database"}, "values": {"conductivity_W_per_m_K": null}, "ground_state": {"method": "r²SCAN+U", "program": "dft", "energy_above_hull_meV_per_atom": 11, "magnetic_order": "ferromagnetic", "kind_of_order_is_decided_in_this_method": false}, "notes_on_the_results": {"notes": ["The conductivity isn't settled, since at 600 K the calculated widths of its phonons are on average 12.5% of their frequencies, and we trust this perturbation theory only up to 8%. Without four-phonon scattering, whose calculated rates are unsure once they are so high, the mean width would be 5.4%. The fitted force constants give no imaginary phonon.", "The solution itself came to 0.88 W/(m K), as a mean over directions. That and the figures below may be far off, and count as no values. In our tests, crystals that were too anharmonic mostly came out at 0.4 to 0.9 times their measured conductivities, but CuI at 4 times. The force constants were fitted to the forces in 86 randomly displaced supercells, with Born charges found by perturbation theory with PBEsol+U, on the crystal as relaxed in that, with a U of 3.9 eV on Mn.", "By direction, the solution came to 0.94 W/(m K) along a, 0.87 along b and 0.84 along c.", "The heat capacity is 2.62 MJ/(m³ K). In displacements as large as classical thermal motion's, the cubic forces are 29% of the harmonic ones. The strongest bonds set that figure, which says little of a loosely held atom. Over all the modes, most of which carry little heat, the phonons' widths are on average 12.5% of their frequencies, and would be 5.4% without four-phonon scattering. Four-phonon collisions make 39% of the scattering of those that carry the heat.", "Half of the heat is carried by phonons below 56 cm⁻¹, and nine tenths below 190, in a spectrum that reaches 871 and whose widest gap runs from 509 to 756. Half is carried by free paths of over 2.3 nm, in modes that hold 1.1% of the heat capacity. Half is carried by phonons that are faster than 2.4 km/s, and half by those that live longer than 0.85 ps. These medians follow whichever modes still carry the heat, so more scattering can raise them.", "By frequency, in steps of 50 cm⁻¹ from zero, the shares of the heat are 43, 34, 8, 5, 0, 0, 4 and 1%, with 4% above 400. By branch, counted from the lowest at each wavevector, the first 6 carry 27, 25, 13, 8, 2 and 2%, and the other 42 together 23%.", "These are the 8 modes with the largest shares of the heat on this mesh of 490 wavevectors, each with its number of equivalent wavevectors, its frequency, speed and lifetime, and their joint share: branch 2 at q = (0, 0, 1/7), ×2, 20 cm⁻¹, 3.1 km/s, 14 ps, 4.1%; branch 1 at q = (1/5, 0, 0), ×2, 27 cm⁻¹, 3.3 km/s, 6.2 ps, 2.7%; branch 2 at q = (1/5, 1/7, 0), ×4, 29 cm⁻¹, 3.2 km/s, 3.3 ps, 2.1%; branch 1 at q = (1/5, 1/7, 0), ×4, 21 cm⁻¹, 2.4 km/s, 5.5 ps, 1.9%; branch 3 at q = (1/5, 0, 0), ×2, 35 cm⁻¹, 4.2 km/s, 2.5 ps, 1.8%; branch 2 at q = (0, 1/7, 1/7), ×4, 28 cm⁻¹, 3.3 km/s, 3.1 ps, 1.8%; branch 2 at q = (0, 1/7, 0), ×2, 22 cm⁻¹, 3.5 km/s, 4.5 ps, 1.6%; branch 3 at q = (0, 1/7, 0), ×2, 31 cm⁻¹, 4.9 km/s, 2.2 ps, 1.5%. The modes nearest Γ also stand for the longer waves that the mesh misses, so their shares, and those of the lowest frequencies, depend on the mesh. The four-phonon rates are sampled at random, so the lifetime and share of a mode that is scattered mostly that way can be far off.", "It would be 45% higher without four-phonon scattering, the same with one isotope of each element, and the same by relaxation times, which treat every collision as resisting the flow. Tunnelling between modes gives 54% of it, or 0.48 W/(m K), which is left out of the shares of the heat above. Our own correction for the longest sound waves, which phono3py's mesh samples poorly, gives 6% of the conductivity. In grains of 100 nm, whose walls scatter every phonon, it is 0.86 W/(m K), or 98% as much. That includes 0.48 W/(m K) of tunnelling, which was calculated again with the walls' scattering added to the modes' widths. Of the heat in those grains, tunnelling aside, half is carried below 59 cm⁻¹ and nine tenths below 203, and the lowest three branches carry 63%. With tunnelling, the conductivity within such a grain is 0.91 W/(m K) along a, 0.86 along b and 0.81 along c. Tunnelling isn't calculated again for the mean values without four-phonon scattering and with one isotope of each element, but is held at 0.48 W/(m K).", "By the fitted force constants, the lowest optical mode at Γ is 47 cm⁻¹, with 60% of its kinetic energy on K (52% on K2) and 34% on O (23% on O3); and the lowest mode of the waves that double the cell, at q = (1/2, 1/2, 0), is 40 cm⁻¹, with 39% of its kinetic energy on K (27% on K2 and 11% on K1), 35% on O (21% on O3 and 12% on O1) and 24% on Mn. A mode can be low because its atoms are heavy, so these shares needn't show which atom is held most loosely.", "At 600 K its phonons are strongly damped. Heat then also shifts their frequencies, which is left out, and can change the value by a third or more.", "A separate calculation of its harmonic spectrum, by frozen waves, found no imaginary mode at its own wavevectors.", "The remaining notes are on the crystal's structure and ground state.", "The magnetic order is undecided, since the lowest states are too close to rank with confidence.", "The gap depends on the order: in r²SCAN+U and on the same k-points, another state, with opposed spins and no net moment, has a gap that is 0.06 eV wider."]}, "run_times": {"this_property": ["Drawing of randomly displaced supercells: 2 s on 4 vCPUs (Intel Xeon).", "r²SCAN+U single point, 90 runs (spin-polarised): from 9 s (48 atoms, 2×2×2 k-mesh) to 69 s (64 atoms, 2×2×2 k-mesh) on 16 vCPUs, summing to 47 min.", "PBEsol+U single point, 4 runs (16 atoms, spin-polarised): from 7 s (24 k-points, light settings) to 13 s (36 k-points) on 4 vCPUs (Intel Xeon), summing to 41 s.", "PBEsol+U single point (16 atoms, 192 k-points, spin-polarised): 32 s on 16 vCPUs (Intel Xeon).", "PBEsol+U search for the lowest filling of the orbitals, 2 runs (16 atoms, 16 k-points, spin-polarised, light settings): 7 to 10 s each on 4 vCPUs (Intel Xeon).", "PBEsol+U relaxation (16 atoms, 36 k-points, spin-polarised, 5 steps): 8 s on 16 vCPUs (Intel Xeon).", "PBEsol+U single point with band energies, 2 runs (16 atoms, 192 k-points, spin-polarised): 17 s (bands at 43 k-points) and 24 s (bands at 89 k-points) on 16 vCPUs (Intel Xeon).", "PBEsol+U DFPT permittivity and Born charges with their ground state (16 atoms, 64 k-points, further k-points of its own for the field's response, spin-polarised): 41 s on 16 vCPUs (Intel Xeon).", "phono3py and FourPhonon, phonon Boltzmann transport with three-phonon scattering and randomly sampled four-phonon processes, after a fit of force constants to given forces (16 atoms, 490 three-phonon q-points): 6.3 min on 16 vCPUs (AMD EPYC).", "Together these used 15 vCPU-hours."]}}